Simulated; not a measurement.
{"formula": "Rh6PdPt5", "space_group": "Immm", "property": "orbital make-up of the electronic states", "method": {"name": "r²SCAN, with Löwdin's projections of the states", "program": "our DFT code", "known_error": "In our tests on 61 crystals, our DFT code and VASP agreed within 0.05 eV on a centre and 1 point on a share nine times in ten, but another choice of orbitals often changes a share by 10 to 60% of itself, and typically moves a centre by 0.1 eV, or by 0.3 for an early metal's d and 0.7 for a metal's p."}, "notes": ["Our DFT code projects the states on free atoms' orbitals, made orthogonal by Löwdin's method, and our own script averages over energy, so counts and shares are approximate.", "The values leave out spin–orbit coupling."], "caution": "The crystal's structure or ground state is in some doubt; see the notes after the results.", "values": {"filled_shells": null, "shares_at_the_fermi_level_percent": null}, "structure": {"cell": {"a": 3.872, "b": 7.718, "c": 11.619}, "sites": [["Rh", "4g", 0, 0.2502, 0], ["Rh", "8l", 0, 0.2501, 0.3327], ["Pd", "2b", 0, 0.5, 0.5], ["Pt", "2c", 0.5, 0.5, 0], ["Pt", "4i", 0, 0, 0.1663], ["Pt", "4j", 0.5, 0, 0.3338]], "relaxed_in": "r²SCAN", "starting_structure": "a calculated one from the Alexandria database"}, "ground_state": {"method": "r²SCAN", "program": "our DFT code", "energy_above_hull_meV_per_atom": 29, "magnetic_order": "ferromagnetic", "kind_of_order_is_decided_in_this_method": false}, "notes_on_the_results": {"notes": ["A run for this analysis departs from the ground state's: a moment differs by 0.21 μB. So one of the two isn't converged, or they are in different states. For that reason its figures, which follow, don't count as the crystal's values. Filled states per atom, of the shells that this analysis covers, with their centre, and in brackets their mean energies around the 10% and the 90% mark: Rh 4d, 8.2 electrons at −2.78 eV (−5.69 to −0.51); Pd 4d, 9.2 electrons at −3.32 eV (−5.59 to −0.85); Pt 5d, 8.8 electrons at −3.86 eV (−6.09 to −0.96). Energies are from the Fermi level, and states are counted down to −12 eV. A shell may have gaps between its marks, and a little weight in a distant band can pull either one far out.", "A run for this analysis departs from the ground state's: a moment differs by 0.21 μB. So one of the two isn't converged, or they are in different states. For that reason its figures, which follow, don't count as the crystal's values. States at the Fermi level, per eV and per atom of each element: Rh 4d 1.810, Pd 4d 1.341 and Pt 5d 1.364. So the states there are 55% Rh 4d, 7% Pd 4d, 35% Pt 5d and 3% in other orbitals. All the states, of both spins, per eV and atom: 1.640 at the Fermi level. Below it they average 1.524 over 0.3 eV and 1.318 over 1.5 eV, and above it 1.790 and 0.819. Within 1.5 eV of the Fermi level, and averaged over about 0.1 eV, that density is highest (1.81) at +0.15 eV. It is lowest (0.24) at +1.10 eV.", "The remaining notes are on the crystal's structure and ground state.", "The magnetic order is undecided, since the lowest states are too close to rank with confidence. DFT often gives a metal weak moments that the real one lacks, so this one's may not be real.", "The moments vanish in a run with spin–orbit coupling, so the magnetic order that is given may exist only without it."]}, "run_times": {"this_property": ["Our DFT code, r²SCAN single point with density of states, 4 runs (12 atoms, 19×19×19 k-mesh for the density of states, spin-polarised): from 3.5 min (10×10×10 k-mesh) to 30 min (16×16×16 k-mesh) on 16 vCPUs, summing to 48 min."]}}